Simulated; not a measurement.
{"formula": "RbCrMo2O8", "space_group": "P-3m1", "property": "electric field gradients and quadrupole couplings", "method": {"name": "r²SCAN+U (U = 1 eV on Cr and 2.7 eV on Mo)", "program": "dft", "known_error": "In our tests on 74 crystals, none a known magnet or with a U, 83 quadrupole couplings lay typically 10% from the measured ones, but small ones can be far off, and in four salts with nearly degenerate d orbitals Fe's Mössbauer splittings were mostly 1.6 to 3 times too large."}, "notes": ["The gradients are for atoms at rest. Vzz is the tensor's principal value of largest size. A coupling is the size of eQVzz/h, for the isotope's tabulated quadrupole moment Q (Stone, IAEA, INDC(NDS)-0833, 2021). A site's number counts its element's sites in the structure's order.", "The gradients are those of the magnetic state, whose order, uneven filling of the orbitals or slight distortion can give a site a gradient or an asymmetry that the structure's symmetry forbids. Where it makes a site's atoms differ, the largest is given. An NQR line leaves out the hyperfine field of that order, which would split it.", "The remaining notes are on the crystal's structure and ground state.", "In our tests on oxides, the gap in r²SCAN with a U missed measured ones by 0.5 eV on average, and was about as often too wide as too narrow.", "r²SCAN+U can choose the wrong magnetic order, or give one to a crystal that really has none."], "values": {"sites": {"Rb": {"Vzz_1e21_V_per_m2": -4.44, "asymmetry": 0.0, "Vzz_axis": "along c", "isotope": "87Rb", "quadrupole_coupling_size_MHz": 14.3, "highest_NQR_line_MHz": 7.17}, "Cr": {"Vzz_1e21_V_per_m2": -0.24, "asymmetry": 0.24, "isotope": "53Cr", "quadrupole_coupling_size_MHz": 0.88, "highest_NQR_line_MHz": 0.444}, "Mo": {"Vzz_1e21_V_per_m2": 1.66, "asymmetry": 0.03, "isotope": "95Mo", "quadrupole_coupling_size_MHz": 0.882, "highest_NQR_line_MHz": 0.265}, "O1": {"Vzz_1e21_V_per_m2": 1.26, "asymmetry": 0.0, "isotope": "17O", "quadrupole_coupling_size_MHz": 0.778, "highest_NQR_line_MHz": 0.233}, "O2": {"Vzz_1e21_V_per_m2": 4.66, "asymmetry": 0.32, "isotope": "17O", "quadrupole_coupling_size_MHz": 2.89, "highest_NQR_line_MHz": 0.85}}}, "structure": {"cell": {"a": 5.664, "c": 7.447}, "sites": [["Rb", "1a", 0, 0, 0], ["Cr", "1b", 0, 0, 0.5], ["Mo", "2d", "1/3", "2/3", 0.2709], ["O", "2d", "1/3", "2/3", 0.0395], ["O", "6i", 0.161, 0.839, 0.3447]], "relaxed_in": "r²SCAN+U (U = 1 eV on Cr and 2.7 eV on Mo)", "starting_structure": "a calculated one from the Open Quantum Materials Database"}, "ground_state": {"method": "r²SCAN+U", "program": "dft", "energy_above_hull_meV_per_atom": 0, "magnetic_order": "antiferromagnetic"}, "run_times": {"this_property": ["r²SCAN+U single point with electric field gradients (24 atoms, 144 k-points, spin-polarised): 47 s on 16 vCPUs (Intel Xeon)."]}}